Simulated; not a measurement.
{"formula": "Sc2MgHf2", "space_group": "P-3m1", "property": "Bader charges", "method": {"name": "r²SCAN, with Bader's analysis of the density", "program": "our DFT code", "known_error": "In our tests on over 100 crystals, our DFT code's and VASP's mean charges of an element differed by 0.01 e in the median, and by about 0.3 e at most, in perchlorates, where our DFT code's match a calculation with all the electrons."}, "notes": ["A Bader charge is not an oxidation state: in a salt it's usually smaller, and in an alloy it also counts how the atoms share the space.", "Our own script averages the atoms' charges, and gives any maximum of the density on a bond between two like atoms of a non-metal or metalloid to those atoms.", "Electrons between the atoms, as in an electride, count as an atom's unless the density has a maximum there.", "The values leave out spin–orbit coupling."], "caution": "The crystal's structure or ground state is in some doubt; see the notes after the results.", "structure": {"cell": {"a": 3.233, "c": 12.959}, "sites": [["Sc", "2d", "1/3", "2/3", 0.2087], ["Mg", "1a", 0, 0, 0], ["Hf", "2d", "1/3", "2/3", 0.5949]], "relaxed_in": "r²SCAN", "starting_structure": "a calculated one from the Alexandria database"}, "values": {"mean_charges_e": {"Sc": 0.86, "Mg": -0.55, "Hf": -0.53}, "mean_basin_volumes_Å3": {"Sc": 17.4, "Mg": 27.8, "Hf": 27.0}, "electrons_outside_the_atoms_per_formula_unit": 0.11}, "ground_state": {"method": "r²SCAN", "program": "our DFT code", "energy_above_hull_meV_per_atom": 32, "magnetic_order": "antiferromagnetic", "kind_of_order_is_decided_in_this_method": false}, "notes_on_the_results": {"notes": ["The density has maxima away from the nuclei, whose 0.11 electrons per formula unit belong to no atom.", "The remaining notes are on the crystal's structure and ground state.", "The magnetic order is undecided, since the lowest states are too close to rank with confidence. DFT often gives a metal weak moments that the real one lacks, so this one's may not be real."]}, "run_times": {"this_property": ["Our DFT code, r²SCAN single point with Bader charges (5 atoms, 900 k-points, spin-polarised): 2.6 min on 4 vCPUs (AMD EPYC)."]}}